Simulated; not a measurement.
{"formula": "CuSO4·5H2O", "space_group": "P-1", "property": "relaxed structure and ground state", "method": {"name": "rVV10", "program": "VASP 6.6.1", "in_general": "The crystal is relaxed with density functional theory in VASP, a plane-wave PAW code, using rVV10, a nonlocal van der Waals functional, with spin. DFT starts from a learned potential's guess (PET-MAD or PET-OMat) where that lies near the starting structure, and from the starting structure too where the guess goes far. A few collinear magnetic orders are tried wherever a moment survives, and the relaxation keeps the starting symmetry unless such an order lowers it. All this is at 0 K, for perfectly ordered crystals, without zero-point energy, spin–orbit coupling or a Hubbard U. VASP gives the energies, forces and stresses, and our own optimiser moves the atoms and the cell, with the stress corrected for the finite cutoff."}, "values": {"volume_Å3_per_atom": 8.62, "density_g_per_cm3": 2.29, "formation_energy_eV_per_atom": -1.086, "band_gap_eV": 0.9, "least_direct_gap_eV": 0.93, "magnetic_order": "ferromagnetic", "net_spin_moment_μB_per_formula_unit": 1.0, "largest_atomic_spin_moment_μB": 0.7}, "structure": {"cell": {"a": 6.009, "b": 6.045, "c": 10.717, "alpha": 77.44, "beta": 82.39, "gamma": 72.82}, "sites": [["Cu", "1a", 0, 0, 0], ["Cu", "1g", 0, 0.5, 0.5], ["H", "2i", 0.0754, 0.1946, 0.7042], ["H", "2i", 0.1255, 0.3073, 0.0934], ["H", "2i", 0.1559, 0.6399, 0.8827], ["H", "2i", 0.2275, 0.7869, 0.5136], ["H", "2i", 0.2374, 0.6075, 0.6487], ["H", "2i", 0.3068, 0.8912, 0.3096], ["H", "2i", 0.3259, 0.1721, 0.6244], ["H", "2i", 0.3395, 0.0913, 0.3735], ["H", "2i", 0.333, 0.1879, 0.8712], ["H", "2i", 0.4236, 0.899, 0.8866], ["S", "2i", 0.3861, 0.5041, 0.217], ["O", "2i", 0.0148, 0.7253, 0.9308], ["O", "2i", 0.1353, 0.6963, 0.5787], ["O", "2i", 0.154, 0.2034, 0.6173], ["O", "2i", 0.2176, 0.7451, 0.1909], ["O", "2i", 0.2853, 0.0391, 0.8895], ["O", "2i", 0.3436, 0.385, 0.352], ["O", "2i", 0.3694, 0.357, 0.124], ["O", "2i", 0.3754, 0.9174, 0.3821], ["O", "2i", 0.3673, 0.467, 0.7994]], "relaxed_in": "rVV10", "starting_structure": "a calculated one from the Materials Project", "before_relaxation": {"space_group": "P-1", "cell": {"a": 5.971, "b": 6.057, "c": 10.837, "alpha": 77.61, "beta": 82.36, "gamma": 72.98}, "sites": [["Cu", "1a", 0, 0, 0], ["Cu", "1g", 0, 0.5, 0.5], ["H", "2i", 0.0646, 0.2029, 0.7028], ["H", "2i", 0.1204, 0.3038, 0.0991], ["H", "2i", 0.1644, 0.6391, 0.8808], ["H", "2i", 0.2358, 0.7827, 0.5094], ["H", "2i", 0.2543, 0.6005, 0.6419], ["H", "2i", 0.3062, 0.9056, 0.3048], ["H", "2i", 0.3226, 0.1673, 0.6273], ["H", "2i", 0.3368, 0.1042, 0.3695], ["H", "2i", 0.3431, 0.1832, 0.8766], ["H", "2i", 0.4307, 0.8949, 0.8927], ["S", "2i", 0.3771, 0.5081, 0.215], ["O", "2i", 0.0192, 0.7419, 0.9169], ["O", "2i", 0.1484, 0.6884, 0.5745], ["O", "2i", 0.1497, 0.2063, 0.6179], ["O", "2i", 0.2046, 0.7436, 0.1898], ["O", "2i", 0.2965, 0.0344, 0.9039], ["O", "2i", 0.3361, 0.3913, 0.3482], ["O", "2i", 0.3619, 0.3593, 0.1246], ["O", "2i", 0.3739, 0.93, 0.3772], ["O", "2i", 0.3785, 0.4588, 0.8023]]}}, "measured": ["Measured at an unlisted temperature: a = 5.986 Å, b = 6.141 Å, c = 10.736 Å, α = 77.33°, β = 82.27° and γ = 72.57° (Bacon and Titterton, Zeitschrift für Kristallographie, 1975; COD 9008253). The relaxed volume is 1.2% smaller. In the measured cell, the relaxed fractional coordinates put every atom within 0.20 Å of its measured place."], "notes_on_the_results": {"notes": ["Relaxed CuSO₄·5H₂O: space group P-1, 42 atoms in the primitive cell, 8.62 Å³ per atom, 2.29 g/cm³", "Neighbours: Cu1 and Cu2 have 6 O (4 at 1.94 to 2.00 and 2 at 2.45 to 2.53 Å) [CuO₆ octahedron, uneven bonds, angles 85 to 95°]. H1, H5, H6 and H9 have 1 O at 0.99 to 1.00 Å, and face 1 O at 1.76 to 1.94 Å (O–H···O 147 to 167°). H2, H3, H4, H7, H8 and H10 have 1 O at 0.99 to 1.00 Å, and face 1 O at 1.67 to 1.75 Å (O–H···O 167 to 176°). S has 4 O (1 at 1.49, 2 at 1.50 and 1 at 1.53 Å). O1, O2, O3 and O5 have 2 H at 0.99 to 1.00 Å (107 to 111° apart) and 1 Cu at 1.94 to 2.00 Å. O4 and O6 have 1 S at 1.49 to 1.50 Å and 1 Cu at 2.45 to 2.53 Å (S–O–Cu 127 to 135°). O7 and O9 have 1 S at 1.50 to 1.53 Å. O8 has 2 H at 0.99 Å (106° apart).", "The strongest bonds, judged by their lengths, form separate CuH₈S₂O₁₂, CuO₄H₈ and H₂O groups, and the shortest contact between those is H–O at 1.67 Å. Between atoms other than H it is Cu–O at 2.53 Å.", "DFT ends in this structure both from the starting structure and from a learned potential's guess.", "Formation energy: −1.086 eV per atom, from fcc Cu (space group Fm-3m), H₂ molecules, orthorhombic S₈ (space group Fddd) and O₂ molecules.", "Magnetism: undecided, since a doubled cell would be over our limit of 80 atoms, and so spins that are one cell apart couldn't be opposed, as in Cu–Cu pairs at 6.01 Å and Cu–Cu pairs at 6.05 Å. The results here are for the lowest order that was found without doubling the cell, which is ferromagnetic, with a net moment of 1.00 μB per formula unit (μ₀M = 0.064 T). There too, the lowest states are too close to rank with confidence. The moments within atomic spheres, whose radii are about 0.4 of each atom's shortest bond and so grow with it, are Cu1 0.70, Cu2 0.68, O2 0.03, O3 0.03 μB.", "This is the lowest state found from three collinear starts. On the structure relaxed from parallel spins, rougher runs with fewer k-points give the states these energies in meV per Cu, by the share of Cu1–Cu2 pairs that are opposed: parallel, 0; all at 5.55 Å, +0.1; no moments, +347. With each relaxed and with the full k-points, the best other state lies 0.1 meV per Cu higher. In the list, the state at +347 is a metal.", "Band gap (rVV10): 0.90 eV, indirect, from the zone-boundary point k = (0, 0.5, 0.5) to the zone-boundary point k = (0.5, 0, 0). Both edges belong to the minority spin. The least direct gap within one spin is 0.93 eV, at the zone-boundary point k = (0.5, 0, 0). Here k is in the reciprocal axes of the conventional cell."]}, "run_times": {"this_calculation": ["The learned potential PET-MAD, first guess at the structure, which DFT may not use (42 atoms): 33 s on 4 vCPUs (AMD EPYC).", "VASP, rVV10 single point, 7 runs (42 atoms): from 2.2 min (18 k-points, spin-polarised, light settings) to 11 min (96 k-points, spin-polarised) on 32 vCPUs, summing to 34 min.", "The learned potential PET-OMat, finite-difference Hessian to precondition DFT's relaxation, 4 runs (42 atoms): 19 to 24 s each on 4 vCPUs (Intel Xeon), summing to 86 s.", "VASP, rVV10 relaxation, 4 runs (42 atoms, spin-polarised): from 13 min (60 k-points, 3 steps) to 25 min (18 k-points, 9 steps) on 32 vCPUs, summing to 79 min.", "VASP, rVV10 single point with band energies (42 atoms, 60 k-points, bands at 294 k-points, spin-polarised): 36 min on 32 vCPUs (AMD EPYC).", "Together these used 80 vCPU-hours."]}}